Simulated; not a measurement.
{"formula": "Ir2InGa", "space_group": "P4/mmm", "property": "optical response and colour of a metal", "method": {"name": "r²SCAN", "program": "dft", "known_error": "In our tests on 21 metals, its reflectance near 633 nm missed the measured one by 4 percentage points in the median, but by 19 to 28 in copper, TiN and AuAl₂, and in an earlier test by 38 in VN."}, "notes": ["The spectrum is that of independent particles, without local fields or spin–orbit coupling. The free electrons' damping isn't calculated, but taken as 0.1 eV. The transitions between bands are smeared by 0.1 eV, and their lifetimes, which would smooth peaks and dips, are left out.", "A reflectance is a flat surface's at normal incidence, and the colour is that of its mirror reflection in daylight. They and ε are means over polarisations. The film is free-standing and has that mean ε, and the sunlight is AM1.5G. The sphere is far smaller than the wavelength, and a value for a range is a mean over photon energy. The dip is the lowest clear local minimum from 390 to 750 nm, and its place is only rough.", "The lowest plasmon is taken as the first energy at which ε₁ rises through zero with an ε₂ under 2, or under 5 if that zero is sharp. The strongest peak of energy loss can lie far higher. Over 8 eV ε₁ often grazes zero, so the plasmon can be many eV wide, and another zero could have counted. Its energy hasn't been tested against measurement."], "structure": {"cell": {"a": 2.989, "c": 6.851}, "sites": [["Ir", "2g", 0, 0, 0.2779], ["In", "1c", 0.5, 0.5, 0], ["Ga", "1d", 0.5, 0.5, 0.5]], "relaxed_in": "r²SCAN", "starting_structure": "a calculated one from the Alexandria database"}, "values": {"unscreened_plasma_energy_of_free_electrons_eV": 6.33, "least_unscreened_plasma_energy_over_polarisations_eV": 5.9, "polarisation_of_plasmon_and_onset": "along c", "lowest_plasmon_eV": 18.28, "interband_onset_eV": null, "reflectance_percent": {"450 nm": 41, "550 nm": 43, "633 nm": 47, "650 nm": 49}, "permittivity_at_633_nm": {"ε1": 0.91, "ε2": 12}, "dip_in_reflectance": {"wavelength_nm": 420, "reflectance_percent": 39}, "interband_ε2": {"0.5 eV": 32, "0.75 eV": 19, "1 eV": 14, "1.25 eV": 11, "1.5 eV": 10, "2 eV": 11, "3 eV": 11, "5 eV": 7.8}, "colour_CIELAB": {"L*": 72, "a*": 1, "b*": 3, "C*": 3}, "sunlight_absorbed_by_an_opaque_piece_percent": 43, "daylight_through_a_10_nm_film_percent": 35, "width_of_hyperbolic_range_eV": 0.0, "absorption_of_a_small_sphere_in_water_um2_per_um3": {"400 to 700 nm": 18, "700 to 1350 nm": 7.7}, "mean_interband_ε2_from_800_to_2500_nm": 16}, "ground_state": {"method": "r²SCAN", "program": "dft", "energy_above_hull_meV_per_atom": 34, "magnetic_order": "none"}, "notes_on_the_results": {"notes": ["The free electrons' plasma energy is 6.33 eV (5.9 across c and 7.1 along c). The plasmon is given for light polarised along c, where the crystal conducts best. That polarisation's ε₁ first rises through zero at 2.16 eV, but with an ε₂ of 9.9 that is too damped to count as a plasmon. The lowest zero that is sharp, or has little loss, is the plasmon at 18.28 eV.", "Up to 8 eV, the mean ε₂ of the transitions between bands has a local peak of 13 at 7.2 eV. For light polarised along c, the ε₂ of the transitions between bands is already over 1 at 0.3 eV, the lowest energy that is looked at, so no onset is given. A clear window, in which it stays under 1 just above the plasmon, is looked for only where the plasmon lies under 5 eV.", "At 633 nm, by axis, ε is 3.6 + 14i across c and −4.4 + 7.3i along c. Depending on the polarisation, it reflects 44% across c and 54% along c, a contrast of 10 points.", "The absorption of a small sphere of it in water has no strong, clear peak between 0.5 and 5 eV, but rises to 46 μm² per μm³ by 5 eV. The sphere's plasmon needs ε₁ near −3.5 and a small ε₂.", "From 1.47 eV to 2.16 eV, ε₁ is negative for one polarisation and positive for another, and that is the widest of several such stretches. But to count as hyperbolic it has to be larger in size than ε₂ in both, and no such range is 0.05 eV wide. Within that stretch it comes nearest at 2.03 eV, where ε is 3.7 + 14i across c and −2.2 + 7.8i along c."]}, "run_times": {"this_property": ["r²SCAN single point with independent-particle optics (4 atoms, 968 k-points, 484-point k-mesh for the optics, 61 bands, k·p interpolation between the k-points): 38 s on 4 vCPUs (AMD EPYC)."]}}